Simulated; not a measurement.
{"formula": "Cs8At3Cl4", "space_group": "C2/m", "property": "electric field gradients and quadrupole couplings", "method": {"name": "r²SCAN+rVV10", "program": "dft", "known_error": "In our tests on 74 crystals, none a known magnet or with a U, 83 quadrupole couplings lay typically 10% from the measured ones, but small ones can be far off, and in four salts with nearly degenerate d orbitals Fe's Mössbauer splittings were mostly 1.6 to 3 times too large."}, "notes": ["The gradients are for atoms at rest. Vzz is the tensor's principal value of largest size. A coupling is the size of eQVzz/h, for the isotope's tabulated quadrupole moment Q (Stone, IAEA, INDC(NDS)-0833, 2021). A site's number counts its element's sites in the structure's order.", "Spin–orbit coupling is left out, which can move the gradients at and beside At. In our tests it moved some heavy elements' by next to nothing, and Bi's in Bi₂Se₃ by over half.", "We haven't compared a gradient at At1 and At2 with measurement, so the known error doesn't cover it.", "The gradients are those of the magnetic state, whose order, uneven filling of the orbitals or slight distortion can give a site a gradient or an asymmetry that the structure's symmetry forbids. Where it makes a site's atoms differ, the largest is given. An NQR line leaves out the hyperfine field of that order, which would split it.", "The remaining notes are on the crystal's structure and ground state.", "Nearly all the compounds of At from which the hull is built are copies of like elements' compounds, so a missing competing phase is likelier than usual.", "Spin–orbit coupling, left out unless a result names it, is strong in At. In our r²SCAN tests it raised four astatides' formation energies by 0.2 eV per At atom, lowered KAtF₄'s by as much, and narrowed the astatides' gaps by up to 0.9 eV."], "caution": "Some of these results are doubtful; see the notes after them.", "values": {"sites": {"Cs1": {"Vzz_1e21_V_per_m2": 2.28, "asymmetry": 0.86, "isotope": "133Cs", "quadrupole_coupling_size_MHz": 0.189, "highest_NQR_line_MHz": 0.037}, "Cs2": {"Vzz_1e21_V_per_m2": -3.21, "asymmetry": 0.75, "isotope": "133Cs", "quadrupole_coupling_size_MHz": 0.266, "highest_NQR_line_MHz": 0.054}, "Cs3": {"Vzz_1e21_V_per_m2": 3.17, "asymmetry": 0.52, "isotope": "133Cs", "quadrupole_coupling_size_MHz": 0.263, "highest_NQR_line_MHz": 0.055}, "Cs4": {"Vzz_1e21_V_per_m2": 2.45, "asymmetry": 0.65, "isotope": "133Cs", "quadrupole_coupling_size_MHz": 0.203, "highest_NQR_line_MHz": 0.042}, "At1": {"Vzz_1e21_V_per_m2": 3.09, "asymmetry": 0.27}, "At2": {"Vzz_1e21_V_per_m2": 3.44, "asymmetry": 0.96}, "Cl1": {"Vzz_1e21_V_per_m2": 0.39, "asymmetry": 0.63, "Vzz_axis": "at 51° to its shortest bond (to Cs)", "isotope": "35Cl", "quadrupole_coupling_size_MHz": 0.764, "highest_NQR_line_MHz": 0.407}, "Cl2": {"Vzz_1e21_V_per_m2": -0.44, "asymmetry": 0.84, "Vzz_axis": "at 36° to its shortest bond (to Cs)", "isotope": "35Cl", "quadrupole_coupling_size_MHz": 0.869, "highest_NQR_line_MHz": 0.483}, "Cl3": {"Vzz_1e21_V_per_m2": 0.62, "asymmetry": 0.84, "Vzz_axis": "at 43° to its shortest bond (to Cs)", "isotope": "35Cl", "quadrupole_coupling_size_MHz": 1.22, "highest_NQR_line_MHz": 0.68}}}, "structure": {"cell": {"a": 14.865, "b": 14.805, "c": 10.459, "beta": 134.97}, "sites": [["Cs", "4g", 0, 0.2626, 0], ["Cs", "4h", 0, 0.2586, 0.5], ["Cs", "4i", 0.277, 0, 0.527], ["Cs", "4i", 0.267, 0, 0.0123], ["At", "2a", 0, 0, 0], ["At", "4f", 0.25, 0.25, 0.5], ["Cl", "2b", 0, 0.5, 0], ["Cl", "2d", 0, 0.5, 0.5], ["Cl", "4e", 0.25, 0.25, 0]], "relaxed_in": "r²SCAN+rVV10", "starting_structure": "a guess, made by putting other elements into another crystal's structure, with its cell estimated from like compounds, by learned potentials and a fit to DFT's volumes"}, "ground_state": {"method": "r²SCAN+rVV10", "program": "dft", "energy_above_hull_meV_per_atom": 98, "magnetic_order": "ferromagnetic", "kind_of_order_is_decided_in_this_method": false}, "notes_on_the_results": {"notes": ["By Löwdin's projections, Cl1's p orbital along the axis of Vzz holds 1.84 electrons, and the two across it 1.84 each on average; Cl2's p orbital along the axis of Vzz holds 1.85 electrons, and the two across it 1.85 each on average; Cl3's p orbital along the axis of Vzz holds 1.85 electrons, and the two across it 1.86 each on average. These counts move charge from anions to cations, so they compare only between sites with like neighbours, and to about 0.03 electron. In our tests an imbalance of under 0.2 electron followed the gradient poorly.", "At Cs1, Cs2, Cs3, Cs4, At1 and At2, a coarser mesh of k-points may change the gradient by up to a quarter, or by 0.04 × 10²¹ V/m² where it is small.", "Where the asymmetry is near 1, Vzz's sign and axis say little.", "The remaining notes are on the crystal's structure and ground state.", "The magnetic order is undecided, since a rougher run with opposed spins, which are slight within the atomic spheres, ended near or below parallel spins and wasn't followed up. DFT often gives a metal weak moments that the real one lacks, so this one's may not be real.", "The ground state's bands, in r²SCAN+rVV10, touch or overlap only slightly, and that functional can close a real gap."]}, "run_times": {"this_property": ["r²SCAN+rVV10 single point with electric field gradients, 2 runs (15 atoms, spin-polarised): 1.9 min (5×5×5 k-mesh) and 3.3 min (6×6×6 k-mesh) on 16 vCPUs (Intel Xeon).", "r²SCAN+rVV10 single point (15 atoms, 5×5×5 k-mesh, spin-polarised): 3.1 min on 16 vCPUs (Intel Xeon).", "Together these used 2.2 vCPU-hours."]}}